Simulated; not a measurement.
{"formula": "Ta2NiPd6", "space_group": "Fmmm", "property": "plasma frequency and Fermi velocity", "method": {"name": "r²SCAN", "program": "The DFT code and BoltzTraP2 26.3.1", "known_error": "In our tests on 28 metals, its plasma frequencies missed the measured ones by 13% in the median and were mostly too high, most of all in the magnets Fe and FeSn, at 1.7 and 2.6 times the measured."}, "notes": ["BoltzTraP2 interpolated the bands from 612 irreducible k-points. The sums over the Fermi surface are at 300 K, without spin–orbit coupling. The plasma frequency is Drude's, unscreened. All electrons are taken to have one mean free path λ, which isn't calculated. Correlations that make electrons heavier are left out."], "values": {"plasma_frequency_eV": 3.03, "rms_fermi_velocity_1e5_m_per_s": 2.74, "resistivity_times_mean_free_path_1e-16_ohm_m2": 16.3, "lowest_plasma_frequency_eV": 2.51, "highest_plasma_frequency_eV": 3.44, "resistivity_times_mean_free_path_along_best_axis_1e-16_ohm_m2": 12.6, "resistivity_times_mean_free_path_along_worst_axis_1e-16_ohm_m2": 21.9}, "structure": {"cell": {"a": 3.935, "b": 11.548, "c": 11.927}, "sites": [["Ta", "8i", 0, 0, 0.3514], ["Ni", "4a", 0, 0, 0], ["Pd", "8h", 0, 0.3347, 0], ["Pd", "16m", 0, 0.1551, 0.1684]], "relaxed_in": "r²SCAN", "starting_structure": "a calculated one from the Alexandria database"}, "ground_state": {"method": "r²SCAN", "program": "dft", "energy_above_hull_meV_per_atom": 98, "magnetic_order": "none"}, "notes_on_the_results": {"notes": ["The plasma frequency is 3.44 eV along a, 3.06 along b and 2.51 along c, with a root mean square of 3.03. On their own k-mesh, these sums have 0.70 states per eV and atom at the Fermi level.", "The resistivity times λ is 12.6 × 10⁻¹⁶ Ω m² along a, 16.7 along b and 21.9 along c, with a harmonic mean of 16.3."]}, "run_times": {"this_property": ["r²SCAN single point with band energies, 5 runs (9 atoms, 375 k-points): from 9 s (bands at 320 k-points) to 27 s (bands at 259 k-points) on 16 vCPUs, summing to 87 s.", "BoltzTraP2, band interpolation and Boltzmann transport, 3 runs (9 atoms, 6 bands): from 4 s (121 irreducible k-points) to 7 s (612 irreducible k-points) on 4 vCPUs (AMD EPYC), summing to 16 s.", "Together these used 24 vCPU-minutes."]}}